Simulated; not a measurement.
{"formula": "MgSiO3", "space_group": "Pnma", "property": "point defect", "of": {"defect": "Si on Mg's site"}, "method": {"name": "r²SCAN supercell at one k-point, searched from several starting structures in PBEsol, corrected for its size, and set against HSE06's band edges", "program": "VASP 6.6.1, with our DFT code for the band edges and the permittivity, and pydefect 0.10.1 for the correction"}, "notes": ["Charges from +2 to −2 were calculated, in a supercell of 80 atoms whose images lie 9.5 Å apart. There, at one mean-value k-point, away from Γ, VASP relaxed 20 defect structures with PBEsol, and then, with r²SCAN, the best at each charge that the defect held. A relaxation stops, often at its first step in the second functional, once it is predicted to gain under 4 meV more in the first or 8 meV in the second, and that gain is counted. One that runs out of steps may have up to 50 meV left. The size correction (after Kumagai and Oba) uses a static permittivity of 13 to 24 by axis.", "The remaining notes are on the crystal's structure and ground state.", "The measured crystal that matches it was made under high pressure, and may be only metastable at normal pressure.", "A real form can lie above another if it is made at high pressure or temperature. DFT can also misrank two forms, as r²SCAN puts rutile above anatase, and hcp Co above bcc.", "The gap in r²SCAN is typically 20 to 30% too narrow, by our tests."], "caution": "Some of these results are doubtful; see the notes after them.", "structure": {"cell": {"a": 4.933, "b": 6.899, "c": 4.774}, "sites": [["Mg", "4c", 0.0576, 0.25, 0.4849], ["Si", "4a", 0, 0, 0], ["O", "4c", 0.466, 0.25, 0.6034], ["O", "8d", 0.2015, 0.5534, 0.6965]], "relaxed_in": "r²SCAN", "starting_structure": "a measured one from the Crystallography Open Database"}, "values": {"host_band_gap_eV": 7.93, "stable_charges": [2, 1, 0, -2], "further_charges_may_be_stable": true, "transition_levels": [{"charges": "+2/+1", "above_valence_band_eV": 4.88, "below_conduction_band_eV": 3.05}, {"charges": "+1/0", "above_valence_band_eV": 5.45, "below_conduction_band_eV": 2.48}, {"charges": "0/-2", "above_valence_band_eV": 7.1, "below_conduction_band_eV": 0.83}], "formation_energy_with_fermi_level_at_valence_band_top_eV": {"+2": -5.23, "+1": -0.35, "0": 5.1, "-1": 12.27, "-2": 19.31}, "formation_energy_with_fermi_level_in_mid_gap_eV": 2.71, "growth_for_these_energies": {"favours_the_defect": "most", "chemical_potentials_from_elements_at_0_K_eV": {"Si": 0.0, "Mg": -1.71}, "in_equilibrium_with": ["the phases into which the crystal would decompose, in its place", "elemental Si", "solid SiO₂ from the Materials Project", "solid Mg₂SiO₄ from the Materials Project"]}, "opposite_growth": {"chemical_potentials_from_elements_at_0_K_eV": {"Si": -6.86, "Mg": -5.14}, "in_equilibrium_with": ["the phases into which the crystal would decompose, in its place", "O₂ gas at 1000 K and 1 bar", "solid SiO₂ from the Materials Project", "solid Mg₂SiO₄ from the Materials Project"], "adds_to_formation_energy_eV": 3.43}, "unpaired_electrons": {"+2": 0, "+1": 1, "0": 0, "-2": 0}, "capture_of_a_carrier": {"charge_before": 1, "captures": "hole", "zero_phonon_line_eV": 4.88, "relaxation_energy_eV": 1.81, "mean_phonon_energy_meV": 74, "huang_rhys_factor": 24.4, "classical_barrier_to_nonradiative_capture_eV": 1.31, "emission_peak_if_radiative_eV": 3.07, "emission_width_at_300_K_eV": 0.91}}, "ground_state": {"method": "r²SCAN", "program": "our DFT code", "energy_above_hull_meV_per_atom": 201, "magnetic_order": "none"}, "notes_on_the_results": {"notes": ["Aligned by the mean electrostatic potential, HSE06's valence-band top lies 0.93 eV below r²SCAN's, and its conduction-band bottom 0.14 eV above r²SCAN's, whose gap is 6.87 eV with the supercell's settings. Unless it is said below, a deep level stays put while those edges move, so its depth changes by that edge's shift.", "The level (0/−2) takes more than one electron at once, but there the charge −1 lies 0.06 eV higher, so near that a negative U isn't shown.", "At a charge of +2, it has 6 O at 1.77 to 1.97 Å, where Mg had 8 O at 2.02 to 2.43 Å (of which 2 O are now 2.71 to 2.82 Å away), and lies 0.4 Å off the site. At a charge of +1, with one unpaired electron and 55% of the atoms' spin on one Si, it has 5 O at 1.78 to 2.04 Å, where Mg had 8 O at 2.02 to 2.43 Å (of which 3 O are now 2.62 to 2.81 Å away), and lies 0.5 Å off the site. At a charge of 0, it has 5 O at 1.91 to 2.58 Å, where Mg had 8 O at 2.02 to 2.43 Å (of which 3 O are now 2.56 to 2.60 Å away), and lies 0.3 Å off the site. At a charge of −2, it has 3 O at 1.70 to 2.57 Å, where Mg had 8 O at 2.02 to 2.43 Å (of which 5 O are now 2.60 to 3.03 Å away), and lies 0.7 Å off the site.", "These energies put the crystal 194 meV per atom above its competing phases of other formulas, so it is taken as level with them, which narrows the chemical potentials' range or fixes them.", "At a charge of +1 the defect can capture a hole from the valence-band top, which frees 4.88 eV. The atoms then move, by 3.0 amu^½ Å in mass-weighted distance, and give 1.81 eV to phonons, so the emission peaks at 3.07 eV. Of that relaxation, 0.61 eV is the correction for the cell's size, mostly for the ions' polarisation beyond it. The motion and its forces are only those within the cell. By the forces that set off that motion, the phonons' mean energy is 74 meV, and so the Huang–Rhys factor is 24. That makes the band 0.86 eV wide at half its height in the cold, and 0.91 eV at 300 K. The two states' parabolas cross 1.3 eV up, which is the classical barrier to capture without light. Any error in HSE06's gap passes into these energies. Stiff modes rule the phonons' mean energy, so the Huang–Rhys factor is a lower bound. The hole is taken from its band's edge, though by this method it first traps itself in this crystal, by 0.83 eV, which would lower the zero-phonon line by as much. In our tests in GaN, this method's emission peaks were 0.15 to 0.9 eV too low.", "O₂ is taken as no richer than at 1000 K and 1 bar, and all else is at 0 K. With the Fermi level less than 2.61 eV above the valence-band top its energy is below zero, so it would form until it had pushed the Fermi level back. No growth is in equilibrium with so unstable a crystal. Its own atoms' chemical potentials are on average 0.19 eV higher than those that are used, and one element's may be many times that, which would shift the formation energies, but not the levels.", "Only the nearest neighbours are listed, so longer bonds may be left out. HSE06 often makes so wide a gap too narrow, by a few tenths of an eV or, in the widest, by over 2 eV, so levels may lie further from one edge or both than is given, and one just inside the true gap may be missed. The edges' error also passes into the formation energies of charged states, and of those with a shallow or localised carrier.", "The remaining notes are on the crystal's structure and ground state.", "The crystal lies 201 meV per atom above another structure of this formula, a measured one (COD 1548551) in space group P2_1/c."], "on_the_method": {"known_error": "This sort of defect wasn't checked systematically, but donors' levels deeper than 0.1 eV were 0.4 eV from measured ones on average, and anion vacancies' 0.6 eV; formation energies were 0.5 eV off for Schottky and Frenkel pairs, nearly all in halides, and a like calculation of neutral oxygen vacancies was 0.8 eV off."}}, "run_times": {"this_property": ["Our DFT code, r²SCAN single point (20 atoms, 72 k-points): 11 s on 4 vCPUs (Intel Xeon).", "Our DFT code, HSE06 single point with band energies (20 atoms, 32 k-points, bands at 1 k-point): 34 s on 16 vCPUs (Intel Xeon).", "Our DFT code, r²SCAN single point with band energies (20 atoms, 108 k-points, bands at 4 k-points): 12 s on 4 vCPUs (Intel Xeon).", "Our DFT code, r²SCAN DFPT Γ-point phonons, permittivity and Born charges with their ground state (20 atoms, 72 k-points, further k-points of its own for the field's response): 28 s on 16 vCPUs (AMD EPYC).", "pydefect, finite-size charge corrections, 21 runs: 2 s each on 4 vCPUs (Intel Xeon), summing to 42 s.", "Its runs, timed or not, include those on the perfect crystal, and any on an element, but not those behind its hull of competing phases."]}}